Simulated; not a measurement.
{"formula": "AgRh5S8", "space_group": "F-43m", "property": "magnetic moments under pressure", "method": {"name": "r²SCAN, from cells of slightly less and more volume with the shape and atoms relaxed, at 0 K", "program": "dft", "known_error": "In our tests of r²SCAN on three strongly magnetic metals, the net moment's fall with pressure was within 12% of the measured one in two of them, but three times too small in YFe₂, and in 29 crystals whose d ln m/d ln V was 1 or more, another meta-GGA found no magnetic order in half, and typically differed by a factor of two in the rest."}, "notes": ["The remaining notes are on the crystal's structure and ground state.", "r²SCAN can give a metal moments that are too large, or that the real one lacks, and can choose the wrong order."], "caution": "The crystal's structure or ground state is in some doubt; see the notes after the results.", "structure": {"cell": {"a": 9.978}, "sites": [["Ag", "4a", 0, 0, 0], ["Rh", "4c", 0.25, 0.25, 0.25], ["Rh", "16e", 0.626, 0.626, 0.626], ["S", "16e", 0.385, 0.385, 0.385], ["S", "16e", 0.8595, 0.8595, 0.8595]], "relaxed_in": "r²SCAN", "starting_structure": "a calculated one from the Alexandria database"}, "values": {"log_moment_slope_with_log_volume": 0.13, "hydrostatic_bulk_modulus_GPa": 117}, "ground_state": {"method": "r²SCAN", "program": "dft", "energy_above_hull_meV_per_atom": 67, "magnetic_order": "ferromagnetic"}, "notes_on_the_results": {"notes": ["With 2% less and more volume (steps of 0.02 in ln V), and the shape and atoms relaxed, in the same magnetic order, the pressure changes by +2.47 and −2.22 GPa, which is a bulk modulus of 117 GPa.", "The integral of the spin density's size, which is 0.14 μB per atom, changes by −0.22% when squeezed and by +0.31% when stretched, so d ln m/d ln V is 0.13. The net moment doesn't change.", "The remaining notes are on the crystal's structure and ground state.", "The Rh ions lie on a symmetry axis and, by a rough count from the net moment, may have their d level partly filled. Uniform strains that split it led to no clearly lower state, but no run started from a Jahn–Teller distortion that alternates from ion to ion. So r²SCAN could have missed a gap that needs such a distortion, or an order of the orbitals or charges.", "The ground state leaves out spin–orbit coupling, which is strong on Rh, and can change or remove the moments, and with them the order and any gap."]}, "run_times": {"this_property": ["r²SCAN relaxation in a fixed cell, 3 runs (14 atoms, 7×7×7 k-mesh, spin-polarised): from 9 s (2 steps) to 17 s (3 steps) on 16 vCPUs (AMD EPYC), summing to 39 s."]}}